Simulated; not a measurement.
{"formula": "Ta4Ir5Sb5", "space_group": "I-4", "property": "band gap", "method": {"name": "HSE06, without phonons or spin–orbit coupling, but for the values that name the coupling", "program": "dft", "known_error": "In our tests on nine compounds of Pd, Pt or Ir without moments, none an oxide, fluoride or chloride, HSE06 missed the measured gap by 0.3 eV on average, either way."}, "notes": ["In our tests on eight semiconductors of Ru or Ir, HSE06's gaps were 0.3 eV wider than measured on average, and r²SCAN's were the nearer in six.", "The change that spin–orbit coupling makes to the gap is from HSE06 made self-consistent with it.", "Coordinates of k are in the reciprocal axes of the conventional cell."], "structure": {"cell": {"a": 9.732, "c": 6.221}, "sites": [["Ta", "8g", 0.0974, 0.1983, 0.2538], ["Ir", "2a", 0, 0, 0], ["Ir", "8g", 0.1089, 0.715, 0.4758], ["Sb", "2c", 0, 0.5, 0.25], ["Sb", "8g", 0.089, 0.2185, 0.7572]], "relaxed_in": "r²SCAN", "starting_structure": "a calculated one from the Open Quantum Materials Database"}, "values": {"band_gap_eV": 1.56, "gap_type": "indirect", "valence_top_at": "zone-boundary point k = (0.5, 0, 0.5)", "conduction_bottom_at": "zone-boundary point k = (0.5, 0.5, 0)", "least_direct_gap_eV": 2.06, "least_direct_gap_at": "zone-boundary point k = (0.5, 0.5, 0)", "band_gap_with_spin_orbit_eV": 1.54, "least_direct_gap_with_spin_orbit_eV": 1.93}, "ground_state": {"method": "r²SCAN", "program": "dft", "energy_above_hull_meV_per_atom": 0, "band_gap_eV": 1.13, "band_gap_with_spin_orbit_eV": 1.12, "magnetic_order": "none"}, "run_times": {"this_property": ["HSE06 single point with band energies, 2 runs (14 atoms): 29 s (3×3×3 k-mesh, bands at 2 k-points) and 63 s (81 k-points, bands at 6 k-points) on 16 vCPUs (AMD EPYC).", "HSE06+SOC single point with band energies (14 atoms, 3×3×3 k-mesh, bands at 2 k-points): 2.7 min on 32 vCPUs (AMD EPYC).", "Together these used 1.9 vCPU-hours."]}}